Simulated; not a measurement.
{"series": "Hf0.5Zr0.5O2 with 2 La on cation sites and 2 X on anion sites, in a cell of 32 formula units, stress-free", "what_changes": "the element X", "about": "These values are gathered from the members' own records, and the series may have further members that aren't given here. A pair of members is compared in the methods that have both. The methods disagree on it if two put it in opposite orders, each by more than any stated margin, and it's otherwise too close to tell if one is within that margin. Signs are counted likewise. A percentage is null where the mean size is within the margin. Agreement between methods doesn't show that they're right.", "quantities": [{"quantity": "the monoclinic (P2₁/c) phase's energy over the polar phase's, in meV per formula unit", "methods_and_checks": ["DFT, from structures that the learned potential PET-MAD proposed. Each semilocal functional has its own relaxations, and any other method is a single point on those of r²SCAN+rVV10. The nearest checks against measurements follow, for r²SCAN+rVV10. The tetragonal phase's energy over the monoclinic's at 0 K, against the heats of that change in hot HfO2 and ZrO2: 28% too high on 2 values (mark 30%); the change is 98% off. This missed our marks. Whether the dopants with which one lab found a high remanent polarisation (Y, La, Sr, Ba, Nd, Sm and Er) favour polar over monoclinic HfO2, at 6.25%, more than those with a low one (Al, Ga, In, Mg, Co and Ni): 42 of 42 pairs go the right way. This met our marks. The order within either group wasn't tested. Which way HfO2's phases move with more Y, Sr, Ba, Mg or Ce, against experiment: 5 of 6 go the right way. This met our marks. The wrong one is Mg's."], "members": [{"member": "F", "r²SCAN+rVV10": -20.5, "r²SCAN": -37.6, "PBEsol": -38.4, "LDA": -24.7, "HSE06": -49.0}, {"member": "Cl", "r²SCAN+rVV10": -36.7, "r²SCAN": -49.4, "PBEsol": -49.5, "LDA": -39.1, "HSE06": -58.3}, {"member": "H", "r²SCAN+rVV10": -11.4, "r²SCAN": -27.1, "PBEsol": -27.7, "LDA": -14.9, "HSE06": -36.7}], "agreement": {"margin": 2.0, "all methods": {"on_each_member's_sign": {"agree": 3, "disagree": 0}, "on_each_pair's_order": {"agree": 3, "disagree": 0}}, "r²SCAN against r²SCAN+rVV10": {"on_each_member's_sign": {"agree": 3, "disagree": 0}, "on_each_pair's_order": {"agree": 3, "disagree": 0}, "mean_difference": -15.2, "mean_absolute_difference_as_percent_of_the_mean_size": 66.3, "mean_absolute_difference_in_changes_between_members_as_percent_of_their_mean_size": 17.4}, "PBEsol against r²SCAN+rVV10": {"on_each_member's_sign": {"agree": 3, "disagree": 0}, "on_each_pair's_order": {"agree": 3, "disagree": 0}, "mean_difference": -15.7, "mean_absolute_difference_as_percent_of_the_mean_size": 68.5, "mean_absolute_difference_in_changes_between_members_as_percent_of_their_mean_size": 20.2}, "LDA against r²SCAN+rVV10": {"on_each_member's_sign": {"agree": 3, "disagree": 0}, "on_each_pair's_order": {"agree": 3, "disagree": 0}, "mean_difference": -3.37, "mean_absolute_difference_as_percent_of_the_mean_size": 14.7, "mean_absolute_difference_in_changes_between_members_as_percent_of_their_mean_size": 7.1}, "HSE06 against r²SCAN+rVV10": {"on_each_member's_sign": {"agree": 3, "disagree": 0}, "on_each_pair's_order": {"agree": 3, "disagree": 0}, "mean_difference": -25.1, "mean_absolute_difference_as_percent_of_the_mean_size": 109.9, "mean_absolute_difference_in_changes_between_members_as_percent_of_their_mean_size": 27.3}}}, {"quantity": "the tetragonal (P4₂/nmc) phase's energy over the polar phase's, in meV per formula unit", "methods_and_checks": ["DFT, from structures that the learned potential PET-MAD proposed. Each semilocal functional has its own relaxations, and any other method is a single point on those of r²SCAN+rVV10. The nearest checks against measurements follow, for r²SCAN+rVV10. The tetragonal phase's energy over the monoclinic's at 0 K, against the heats of that change in hot HfO2 and ZrO2: 28% too high on 2 values (mark 30%); the change is 98% off. This missed our marks. Whether the dopants with which one lab found a high remanent polarisation (Y, La, Sr, Ba, Nd, Sm and Er) favour polar over monoclinic HfO2, at 6.25%, more than those with a low one (Al, Ga, In, Mg, Co and Ni): 42 of 42 pairs go the right way. This met our marks. The order within either group wasn't tested. Which way HfO2's phases move with more Y, Sr, Ba, Mg or Ce, against experiment: 5 of 6 go the right way. This met our marks. The wrong one is Mg's."], "members": [{"member": "F", "note": "Its own record lists a doubt. Of the Hf and Zr that could have eight bonds in the tetragonal cell, fewer keep them in r²SCAN (40%) than in r²SCAN+rVV10 (83%). So that cell has distorted there, and part of the difference between the functionals is one of structure.", "r²SCAN+rVV10": 41.5, "PBEsol": 37.1, "LDA": 25.4, "HSE06": 42.7}, {"member": "Cl", "note": "Its own record lists a doubt. The cell that is listed as tetragonal is so only on average. It has distorted with the cell's own period, and only 37% of the Hf and Zr that could have eight bonds keep them. An undistorted tetragonal phase would lie higher.", "r²SCAN+rVV10": 28.9, "r²SCAN": 25.3, "PBEsol": 22.1, "LDA": 20.8, "HSE06": 19.5}, {"member": "H", "r²SCAN+rVV10": 45.8, "r²SCAN": 46.6, "PBEsol": 40.4, "LDA": 29.8, "HSE06": 45.2}]}, {"quantity": "the polar phase's gap, in eV", "methods_and_checks": ["DFT, from structures that the learned potential PET-MAD proposed. Each semilocal functional has its own relaxations, and any other method is a single point on those of r²SCAN+rVV10. The gap counts a defect's level. The nearest checks against measurements follow. The HSE06 gap, against a film of Hf0.5Zr0.5O2: 6% too high on 1 value (mark 10%). This met our marks."], "members": [{"member": "F", "r²SCAN+rVV10": 4.53, "r²SCAN": 4.54, "PBEsol": 3.99, "LDA": 4.0, "HSE06": 5.67}, {"member": "Cl", "r²SCAN+rVV10": 4.26, "r²SCAN": 4.26, "PBEsol": 3.74, "LDA": 3.73, "HSE06": 5.37}, {"member": "H", "r²SCAN+rVV10": 4.46, "r²SCAN": 4.48, "PBEsol": 3.92, "LDA": 3.9, "HSE06": 5.54}], "agreement": {"margin": 0.03, "all methods": {"on_each_member's_sign": {"agree": 3, "disagree": 0}, "on_each_pair's_order": {"agree": 3, "disagree": 0}}, "r²SCAN against r²SCAN+rVV10": {"on_each_member's_sign": {"agree": 3, "disagree": 0}, "on_each_pair's_order": {"agree": 3, "disagree": 0}, "mean_difference": 0.01, "mean_absolute_difference_as_percent_of_the_mean_size": 0.2, "mean_absolute_difference_in_changes_between_members_as_percent_of_their_mean_size": 7.4}, "PBEsol against r²SCAN+rVV10": {"on_each_member's_sign": {"agree": 3, "disagree": 0}, "on_each_pair's_order": {"agree": 3, "disagree": 0}, "mean_difference": -0.533, "mean_absolute_difference_as_percent_of_the_mean_size": 12.1, "mean_absolute_difference_in_changes_between_members_as_percent_of_their_mean_size": 7.4}, "LDA against r²SCAN+rVV10": {"on_each_member's_sign": {"agree": 3, "disagree": 0}, "on_each_pair's_order": {"agree": 3, "disagree": 0}, "mean_difference": -0.54, "mean_absolute_difference_as_percent_of_the_mean_size": 12.2, "mean_absolute_difference_in_changes_between_members_as_percent_of_their_mean_size": 11.1}, "HSE06 against r²SCAN+rVV10": {"on_each_member's_sign": {"agree": 3, "disagree": 0}, "on_each_pair's_order": {"agree": 3, "disagree": 0}, "mean_difference": 1.11, "mean_absolute_difference_as_percent_of_the_mean_size": 25.1, "mean_absolute_difference_in_changes_between_members_as_percent_of_their_mean_size": 22.2}}}, {"quantity": "the barrier to uniform reversal by the tetragonal structure, in meV per formula unit", "methods_and_checks": ["DFT, from structures that the learned potential PET-MAD proposed. Each semilocal functional has its own relaxations, and any other method is a single point on those of r²SCAN+rVV10. A barrier is its top over the starting state, so it leaves out the larger climb from any lower structure on the way. Barriers have no measured values. The nearest checks against measurements follow, for r²SCAN+rVV10. The steepest slope of a uniform reversal's energy against its polarisation, on the route where it's least, against the coercive fields along c of (111) HfO2 films with Ce, Y or Zr: 7.7 times as large on 5 values (mark 50%). This missed our marks. Films switch by nuclei and moving walls."], "members": [{"member": "F", "r²SCAN+rVV10": 51.3, "r²SCAN": 50.8, "PBEsol": 47.5, "LDA": 46.0, "HSE06": 48.8}, {"member": "Cl", "r²SCAN+rVV10": 90.7, "r²SCAN": 74.8, "PBEsol": 80.9, "LDA": 101.7, "HSE06": 68.8}, {"member": "H", "r²SCAN+rVV10": 65.7, "r²SCAN": 64.2, "PBEsol": 60.3, "LDA": 62.0, "HSE06": 61.2}], "agreement": {"margin": 2.0, "all methods": {"on_each_member's_sign": {"agree": 3, "disagree": 0}, "on_each_pair's_order": {"agree": 3, "disagree": 0}}, "r²SCAN against r²SCAN+rVV10": {"on_each_member's_sign": {"agree": 3, "disagree": 0}, "on_each_pair's_order": {"agree": 3, "disagree": 0}, "mean_difference": -5.97, "mean_absolute_difference_as_percent_of_the_mean_size": 8.6, "mean_absolute_difference_in_changes_between_members_as_percent_of_their_mean_size": 39.1}, "PBEsol against r²SCAN+rVV10": {"on_each_member's_sign": {"agree": 3, "disagree": 0}, "on_each_pair's_order": {"agree": 3, "disagree": 0}, "mean_difference": -6.33, "mean_absolute_difference_as_percent_of_the_mean_size": 9.1, "mean_absolute_difference_in_changes_between_members_as_percent_of_their_mean_size": 15.2}, "LDA against r²SCAN+rVV10": {"on_each_member's_sign": {"agree": 3, "disagree": 0}, "on_each_pair's_order": {"agree": 3, "disagree": 0}, "mean_difference": 0.667, "mean_absolute_difference_as_percent_of_the_mean_size": 9.6, "mean_absolute_difference_in_changes_between_members_as_percent_of_their_mean_size": 41.4}, "HSE06 against r²SCAN+rVV10": {"on_each_member's_sign": {"agree": 3, "disagree": 0}, "on_each_pair's_order": {"agree": 3, "disagree": 0}, "mean_difference": -9.63, "mean_absolute_difference_as_percent_of_the_mean_size": 13.9, "mean_absolute_difference_in_changes_between_members_as_percent_of_their_mean_size": 49.2}}}, {"quantity": "the barrier to uniform reversal across the cation planes, in meV per formula unit", "methods_and_checks": ["DFT, from structures that the learned potential PET-MAD proposed. Each semilocal functional has its own relaxations, and any other method is a single point on those of r²SCAN+rVV10. A barrier is its top over the starting state, so it leaves out the larger climb from any lower structure on the way. Barriers have no measured values. The nearest checks against measurements follow, for r²SCAN+rVV10. The steepest slope of a uniform reversal's energy against its polarisation, on the route where it's least, against the coercive fields along c of (111) HfO2 films with Ce, Y or Zr: 7.7 times as large on 5 values (mark 50%). This missed our marks. Films switch by nuclei and moving walls."], "members": [{"member": "F", "r²SCAN+rVV10": 147.7, "r²SCAN": 158.6, "PBEsol": 149.5, "LDA": 148.7, "HSE06": 177.0}, {"member": "Cl", "r²SCAN+rVV10": 105.6, "r²SCAN": 112.9, "PBEsol": 106.9, "LDA": 106.4, "HSE06": 126.6}, {"member": "H", "r²SCAN+rVV10": 140.0, "r²SCAN": 150.5, "PBEsol": 141.7, "LDA": 140.7, "HSE06": 167.5}], "agreement": {"margin": 2.0, "all methods": {"on_each_member's_sign": {"agree": 3, "disagree": 0}, "on_each_pair's_order": {"agree": 3, "disagree": 0}}, "r²SCAN against r²SCAN+rVV10": {"on_each_member's_sign": {"agree": 3, "disagree": 0}, "on_each_pair's_order": {"agree": 3, "disagree": 0}, "mean_difference": 9.57, "mean_absolute_difference_as_percent_of_the_mean_size": 7.3, "mean_absolute_difference_in_changes_between_members_as_percent_of_their_mean_size": 8.6}, "PBEsol against r²SCAN+rVV10": {"on_each_member's_sign": {"agree": 3, "disagree": 0}, "on_each_pair's_order": {"agree": 3, "disagree": 0}, "mean_difference": 1.6, "mean_absolute_difference_as_percent_of_the_mean_size": 1.2, "mean_absolute_difference_in_changes_between_members_as_percent_of_their_mean_size": 1.2}, "LDA against r²SCAN+rVV10": {"on_each_member's_sign": {"agree": 3, "disagree": 0}, "on_each_pair's_order": {"agree": 3, "disagree": 0}, "mean_difference": 0.833, "mean_absolute_difference_as_percent_of_the_mean_size": 0.6, "mean_absolute_difference_in_changes_between_members_as_percent_of_their_mean_size": 0.7}, "HSE06 against r²SCAN+rVV10": {"on_each_member's_sign": {"agree": 3, "disagree": 0}, "on_each_pair's_order": {"agree": 3, "disagree": 0}, "mean_difference": 25.9, "mean_absolute_difference_as_percent_of_the_mean_size": 19.8, "mean_absolute_difference_in_changes_between_members_as_percent_of_their_mean_size": 19.7}}}, {"quantity": "the barrier on the lowest free path found, in meV per formula unit", "methods_and_checks": ["DFT, from structures that the learned potential PET-MAD proposed. Each semilocal functional has its own relaxations, and any other method is a single point on those of r²SCAN+rVV10. A barrier is its top over the starting state, so it leaves out the larger climb from any lower structure on the way. On a free path the rows of atoms needn't reverse in step, so its barrier depends on the cell's size. The main method is r²SCAN+rVV10. The other methods have only the saddle that is highest in the main one. Barriers have no measured values. The nearest checks against measurements follow, for r²SCAN+rVV10. The steepest slope of a uniform reversal's energy against its polarisation, on the route where it's least, against the coercive fields along c of (111) HfO2 films with Ce, Y or Zr: 7.7 times as large on 5 values (mark 50%). This missed our marks. Films switch by nuclei and moving walls."], "members": [{"member": "F", "note": "Its own record lists a doubt. r²SCAN+rVV10 found no saddle near the free path's top, which was only relaxed across PET-MAD's path, and wasn't relaxed in other functionals. The free path's top lies at 2.04 eV a cell in PET-MAD and 1.39 in r²SCAN+rVV10, where an atom has moved 0.60 Å from the path. So the search is a poor guide here, and it wasn't tested that this saddle still joins the two states.", "r²SCAN+rVV10": 43.4, "HSE06": 42.0}, {"member": "Cl", "note": "Not every route had a reversed state to search towards.", "r²SCAN+rVV10": 37.6, "r²SCAN": 41.1, "PBEsol": 38.2, "LDA": 38.6, "HSE06": 44.7}, {"member": "H", "r²SCAN+rVV10": 39.8, "r²SCAN": 44.4, "PBEsol": 40.1, "LDA": 38.8, "HSE06": 49.8}], "agreement": {"margin": 2.0, "all methods": {"on_each_member's_sign": {"agree": 3, "disagree": 0}, "on_each_pair's_order": {"agree": 0, "disagree": 2, "too_close_to_tell": 1}}, "HSE06 against r²SCAN+rVV10": {"on_each_member's_sign": {"agree": 3, "disagree": 0}, "on_each_pair's_order": {"agree": 1, "disagree": 2}, "mean_difference": 5.23, "mean_absolute_difference_as_percent_of_the_mean_size": 15.3, "mean_absolute_difference_in_changes_between_members_as_percent_of_their_mean_size": 196.6}, "r²SCAN against r²SCAN+rVV10": {"on_each_member's_sign": {"agree": 2, "disagree": 0}, "on_each_pair's_order": {"agree": 1, "disagree": 0}, "mean_difference": 4.05, "mean_absolute_difference_as_percent_of_the_mean_size": 10.5, "mean_absolute_difference_in_changes_between_members_as_percent_of_their_mean_size": 50.0}, "PBEsol against r²SCAN+rVV10": {"on_each_member's_sign": {"agree": 2, "disagree": 0}, "on_each_pair's_order": {"agree": 0, "disagree": 0, "too_close_to_tell": 1}, "mean_difference": 0.45, "mean_absolute_difference_as_percent_of_the_mean_size": 1.2, "mean_absolute_difference_in_changes_between_members_as_percent_of_their_mean_size": 13.6}, "LDA against r²SCAN+rVV10": {"on_each_member's_sign": {"agree": 2, "disagree": 0}, "on_each_pair's_order": {"agree": 0, "disagree": 0, "too_close_to_tell": 1}, "mean_difference": 0.0, "mean_absolute_difference_as_percent_of_the_mean_size": 2.6, "mean_absolute_difference_in_changes_between_members_as_percent_of_their_mean_size": 90.9}}}, {"quantity": "the polarisation that reverses by the tetragonal structure, in μC/cm²", "methods_and_checks": ["DFT, from structures that the learned potential PET-MAD proposed. Each semilocal functional has its own relaxations, and any other method is a single point on those of r²SCAN+rVV10. The nearest checks against measurements follow, for r²SCAN+rVV10. The polarisation by the tetragonal route, against spontaneous ones inferred from Y-doped HfO2 films: 12% off on 3 values (mark 20%). This met our marks. That polarisation, against √3 times the remanent one of (111) HfO2 films with Ce, Y or Zr: 2.1 times as large on 5 values (mark 20%); the changes are 46% off; 2 of 2 go the right way. This missed our marks. A remanent value counts only the part of a film that is polar and switches."], "members": [{"member": "F", "r²SCAN+rVV10": 48.2, "r²SCAN": 46.3, "PBEsol": 48.6, "LDA": 50.5}, {"member": "Cl", "r²SCAN+rVV10": 52.1, "r²SCAN": 49.7, "PBEsol": 52.1, "LDA": 54.3}, {"member": "H", "r²SCAN+rVV10": 48.2, "r²SCAN": 46.4, "PBEsol": 48.5, "LDA": 50.3}], "agreement": {"margin": 0.3, "all methods": {"on_each_member's_sign": {"agree": 3, "disagree": 0}, "on_each_pair's_order": {"agree": 2, "disagree": 0, "too_close_to_tell": 1}}, "r²SCAN against r²SCAN+rVV10": {"on_each_member's_sign": {"agree": 3, "disagree": 0}, "on_each_pair's_order": {"agree": 2, "disagree": 0, "too_close_to_tell": 1}, "mean_difference": -2.03, "mean_absolute_difference_as_percent_of_the_mean_size": 4.1, "mean_absolute_difference_in_changes_between_members_as_percent_of_their_mean_size": 15.4}, "PBEsol against r²SCAN+rVV10": {"on_each_member's_sign": {"agree": 3, "disagree": 0}, "on_each_pair's_order": {"agree": 2, "disagree": 0, "too_close_to_tell": 1}, "mean_difference": 0.233, "mean_absolute_difference_as_percent_of_the_mean_size": 0.5, "mean_absolute_difference_in_changes_between_members_as_percent_of_their_mean_size": 10.3}, "LDA against r²SCAN+rVV10": {"on_each_member's_sign": {"agree": 3, "disagree": 0}, "on_each_pair's_order": {"agree": 2, "disagree": 0, "too_close_to_tell": 1}, "mean_difference": 2.2, "mean_absolute_difference_as_percent_of_the_mean_size": 4.4, "mean_absolute_difference_in_changes_between_members_as_percent_of_their_mean_size": 5.1}}}, {"quantity": "the polarisation that reverses across the cation planes, in μC/cm²", "methods_and_checks": ["DFT, from structures that the learned potential PET-MAD proposed. Each semilocal functional has its own relaxations, and any other method is a single point on those of r²SCAN+rVV10. The nearest checks against measurements follow, for r²SCAN+rVV10. The polarisation by the tetragonal route, against spontaneous ones inferred from Y-doped HfO2 films: 12% off on 3 values (mark 20%). This met our marks. That polarisation, against √3 times the remanent one of (111) HfO2 films with Ce, Y or Zr: 2.1 times as large on 5 values (mark 20%); the changes are 46% off; 2 of 2 go the right way. This missed our marks. A remanent value counts only the part of a film that is polar and switches."], "members": [{"member": "F", "r²SCAN+rVV10": 66.6, "r²SCAN": 67.9, "PBEsol": 66.7, "LDA": 66.6}, {"member": "Cl", "r²SCAN+rVV10": 59.1, "r²SCAN": 60.6, "PBEsol": 59.6, "LDA": 59.3}, {"member": "H", "r²SCAN+rVV10": 65.4, "r²SCAN": 66.9, "PBEsol": 65.8, "LDA": 65.5}], "agreement": {"margin": 0.3, "all methods": {"on_each_member's_sign": {"agree": 3, "disagree": 0}, "on_each_pair's_order": {"agree": 3, "disagree": 0}}, "r²SCAN against r²SCAN+rVV10": {"on_each_member's_sign": {"agree": 3, "disagree": 0}, "on_each_pair's_order": {"agree": 3, "disagree": 0}, "mean_difference": 1.43, "mean_absolute_difference_as_percent_of_the_mean_size": 2.3, "mean_absolute_difference_in_changes_between_members_as_percent_of_their_mean_size": 2.7}, "PBEsol against r²SCAN+rVV10": {"on_each_member's_sign": {"agree": 3, "disagree": 0}, "on_each_pair's_order": {"agree": 3, "disagree": 0}, "mean_difference": 0.333, "mean_absolute_difference_as_percent_of_the_mean_size": 0.5, "mean_absolute_difference_in_changes_between_members_as_percent_of_their_mean_size": 5.3}, "LDA against r²SCAN+rVV10": {"on_each_member's_sign": {"agree": 3, "disagree": 0}, "on_each_pair's_order": {"agree": 3, "disagree": 0}, "mean_difference": 0.1, "mean_absolute_difference_as_percent_of_the_mean_size": 0.2, "mean_absolute_difference_in_changes_between_members_as_percent_of_their_mean_size": 2.7}}}]}